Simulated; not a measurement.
{"formula": "FePS3", "space_group": "P1", "property": "the optical frequencies, with the atoms that move in each", "method": {"name": "lattice dynamics at Γ, starting from the crystal as relaxed in PBE+U (U = 3.5 eV on Fe)", "program": "our DFT code", "run_in": "PBE+U", "as_run": ["Our DFT code calculated the vibrations at Γ by perturbation theory in PBE+U, for the relaxed crystal, in its magnetic order."], "in_general": "The harmonic frequencies at the zone centre of the primitive cell are calculated in the ground state's own method and magnetic order, for a metal or an insulator. They leave out the longitudinal shift, anharmonicity and the rest of the zone, so they can't show that a crystal is stable. Against 15 or more crystals' measurements, r²SCAN's and HSE06's highest frequency was typically 2 or 3% off, more if soft. Our DFT code gives the force constants, or VASP the forces on displaced atoms, from which our own scripts take them. The scripts impose the crystal's symmetry and the acoustic sum rule, and find the modes."}, "notes": ["Our DFT code calculated the vibrations at Γ by perturbation theory in PBE+U, for the relaxed crystal, in its magnetic order."], "structure": {"cell": {"a": 6.015, "b": 6.018, "c": 7.758, "alpha": 74.76, "beta": 82.62, "gamma": 60.02}, "sites": [["Fe", "1a", 0, 0, 0], ["Fe", "1a", 0.3349, 0.3297, 0], ["P", "1a", 0.6579, 0.6145, 0.1471], ["P", "1a", 0.6593, 0.7154, 0.8527], ["S", "1a", 0.3271, 0.5921, 0.2129], ["S", "1a", 0.3287, 0.0676, 0.7843], ["S", "1a", 0.6568, 0.9206, 0.2167], ["S", "1a", 0.6577, 0.4097, 0.7843], ["S", "1a", 0.9866, 0.2609, 0.2168], ["S", "1a", 0.9887, 0.7386, 0.7843]], "relaxed_in": "PBE+U (U = 3.5 eV on Fe)", "starting_structure": "a measured one from the Crystallography Open Database"}, "values": {"lowest_optical_vibration_at_Γ_in_cm⁻¹": 80, "highest_vibration_at_Γ_without_the_longitudinal_shift_in_cm⁻¹": 552}, "notes_on_the_results": {"notes": ["Optical vibrations at Γ in cm⁻¹, each with the element that has the largest share of its kinetic energy: 80 (70% Fe), 85 (55% S), 90 (48% Fe), 135 (50% Fe), 142 (57% Fe), 150 (67% Fe), 151 (55% Fe), 157 (51% Fe), 164 (96% S), 165 (91% S), 191 (98% S), 196 (71% S), 210 (86% S), 214 (86% S), 227 (97% S), 238 (89% S), 246 (89% S), 263 (81% S), 264 (82% S), 291 (67% S), 363 (84% S), 426 (73% S), 534 (63% P), 537 (63% P), 544 (61% P), 545 (61% P), 552 (82% P). In a polar crystal these are the transverse frequencies.", "Each element's frequency in cm⁻¹, if one of its atoms moved in every primitive cell, all in step, with the other atoms held, as a root mean square over sites and directions: Fe 137, P 431 and S 269. The root mean square of all the frequencies at Γ, with the three acoustic ones as zero, is 290 cm⁻¹."]}, "run_times": {"this_calculation": ["Our DFT code, PBE+U DFPT Γ-point phonons with their ground state (20 atoms, 36 k-points, spin-polarised): 4.7 h on 16 vCPUs (Intel Xeon)."]}}